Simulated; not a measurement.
{"material": "amorphous SiO₂/largely crystalline HfO₂ with an oxide layer of 50% Ca and 50% La, at 3.6×10¹⁴ cations/cm²", "family": "thinner and thicker dipole layers between amorphous silica and largely crystalline hafnia", "design": {"dopant": "Ca", "codopant": "La", "share": 50, "cations": 4}, "added_cations_1e14_per_cm2": {"Ca": 1.81, "La": 1.81}, "method": "Learned potentials made this structure. NEP89 quenched the two films, and PET-MAD relaxed them, and then, with every mass set to 25 u, melted the middle of the stack at 5000 K, held it at 3200 K for 4.5 ps, cooled it to 1400 K in 9 ps and then to 100 K, and relaxed it. r²SCAN at 500 eV (PAW, Γ point, dipole correction) then relaxed it for up to 12 steps, towards 0.12 eV/Å. Atoms tagged 0 stayed where the potentials put them, and those tagged 2 moved as one body. The undoped stacks' and crystalline oxides' values were calculated beforehand in the DFT code, with the same PAW files. A threshold shift is the vacuum step of a blank, which is the same stack with a layer of HfO₂, less this stack's. The blank's layer has as many cations as this one. What HSE06 adds to the blank is taken from a blank with eight. No cell was tested for whether bonds still join the silica to the hafnia.", "check_against_measurements": "At this dose the method failed its check. With La, Al and Y, mean shifts from the blank were 0.165 V off, where predicting no shift gives 0.166, though the three came out in the measured order. From the stack with no layer, which wasn't the check's zero, they were 0.05 V off. The measured values were interpolated or scaled from other doses, and the other elements and quantities are unchecked at this one. No measured shift was compared for Ca. Measured with La alone, in other stacks: −55 mV for each 10¹⁴/cm² (Suarez-Segovia et al., IEEE Electron Device Letters), and −0.35 V from a cap of unknown dose (Sato et al., VLSI Symposium 2008).", "limits": "There is no silicon channel, gate metal or fixed charge, and the layer was put at the interface by hand. The potentials have no explicit long-range electrostatics. PET-MAD's energies favour large dipoles more than r²SCAN's do, so it probably exaggerates differences between layers. The slab's free faces can set its gap. The melt's height is fixed by an assumed volume for each oxide, which the added thickness mostly repeats.", "note": "This is one small glass. Its step scatters from glass to glass by 0.6 to 1.2 V, depending on the layer, so only the mean of many is a prediction. A state's shares are as the DFT code divides it among the atoms, and another division would give other shares.", "zero_of_the_shifts": "The blank only adds HfO₂ to HfO₂, which should shift nothing, yet its vacuum step lies 0.21 ± 0.05 V from that of the stack with no layer, for an unknown cause. So the zero of these shifts is unsure by about that much, and those from the blank were mostly more negative than the measured ones.", "threshold_shift_of_all_cells_V": {"mean": -0.35, "standard_error": 0.078, "cells": 127, "mean_from_the_stack_with_no_layer": -0.136}, "r2SCAN": {"vacuum_step_hafnia_less_silica_eV": -0.914, "slab_gap_eV": 4.158, "highest_filled_state_shares": {"Si": 0.0, "O": 0.95, "Hf": 0.05, "La": 0.0, "Ca": 0.0}, "lowest_empty_state_shares": {"Si": 0.01, "O": 0.39, "Hf": 0.55, "La": 0.04, "Ca": 0.01}, "threshold_shift_V": -0.672, "largest_force_left_eV_per_angstrom": 0.046, "dopants": {"Ca": {"effective_coordination_number": 5.02, "oxygen_bond_angstrom": 2.434, "share_of_its_oxygens_on_Si": 0.6, "share_of_its_oxygens_on_Hf": 0.7}, "La": {"effective_coordination_number": 4.97, "oxygen_bond_angstrom": 2.398, "share_of_its_oxygens_on_Si": 0.67, "share_of_its_oxygens_on_Hf": 0.56}}, "Si_O_Si_bridges": 39, "oxygens_on_one_Si": 18, "O_O_bonds": 0}, "structure_from_the_learned_potentials": {"cell_angstrom": [10.5, 10.5, 27.0], "elements": "Si Si Si Si O Si O O O O O O O O Si O Si O O O O Si Si O Si O Si Si O Si O Si O O Si O O Si Si O Si O O O Si O Si O O O O O O O O Si O O O Si O O O O O O Si O O O Si O O O O Hf Hf Hf O O Hf O Hf O Hf O O Hf O O Hf Hf O O Hf Hf O O Hf Hf O O O O Hf O O Hf O Hf O O Hf O O O O O O O Hf O O O O Hf Hf O O O O O Hf Hf O O O O O O O O Hf Hf O La O Ca O O La O Ca", "tags": "101101010100101010011001100100000010100100011100110111110010110101011110122222222111122111122121111111221112212121212212111211212211122212122222111111111", "positions_angstrom": [[5.62, 1.114, 10.829], [0.029, 0.477, 6.041], [3.038, 0.601, 12.189], [1.346, 1.067, 9.668], [0.359, 4.674, 5.402], [9.977, 3.475, 10.531], [9.82, 3.483, 7.424], [4.657, 1.024, 12.201], [0.684, 6.24, 7.611], [7.109, 0.682, 11.35], [0.181, 1.954, 5.389], [3.672, 9.9, 7.693], [10.281, 7.188, 10.075], [10.15, 7.222, 5.413], [4.681, 3.813, 9.38], [7.643, 7.976, 5.491], [10.352, 6.014, 8.995], [6.54, 6.491, 7.289], [8.519, 3.264, 5.121], [5.114, 10.399, 9.872], [2.233, 7.405, 13.949], [5.299, 6.483, 8.301], [2.772, 0.63, 7.092], [2.325, 1.483, 13.322], [8.023, 9.836, 11.122], [7.267, 3.893, 7.343], [9.726, 9.904, 8.562], [3.38, 5.035, 11.805], [4.418, 3.445, 7.792], [9.18, 8.419, 5.917], [9.658, 9.838, 5.242], [4.358, 3.107, 6.222], [4.987, 6.878, 5.21], [2.139, 1.494, 8.32], [8.527, 3.145, 13.207], [1.559, 10.446, 6.249], [3.755, 6.606, 11.566], [0.732, 6.16, 5.981], [6.57, 6.749, 5.7], [5.253, 7.976, 8.929], [3.713, 6.039, 5.873], [9.44, 8.628, 7.536], [3.912, 6.239, 7.477], [5.473, 2.542, 10.066], [4.235, 9.253, 9.084], [8.463, 9.134, 14.432], [8.556, 4.02, 8.298], [9.779, 0.637, 7.485], [2.908, 9.545, 12.551], [4.912, 3.797, 15.33], [2.232, 6.563, 5.48], [8.233, 4.17, 14.468], [5.53, 5.235, 9.337], [10.134, 7.358, 13.223], [8.57, 3.249, 9.706], [9.768, 8.961, 13.5], [7.074, 5.351, 5.05], [8.817, 5.601, 8.621], [9.427, 3.948, 12.015], [9.993, 3.36, 5.812], [0.342, 4.678, 9.862], [2.529, 0.922, 10.723], [3.708, 4.437, 5.525], [0.589, 10.122, 9.44], [3.584, 1.677, 6.133], [1.861, 5.123, 12.488], [7.146, 3.866, 5.718], [3.418, 4.179, 10.365], [2.988, 8.738, 9.897], [8.496, 9.949, 9.578], [5.083, 3.903, 16.935], [5.812, 2.971, 5.488], [1.045, 0.149, 18.334], [1.082, 6.639, 21.897], [8.085, 6.639, 21.89], [4.585, 0.02, 20.419], [6.334, 2.685, 21.52], [8.084, 0.022, 20.421], [6.334, 4.155, 20.127], [9.837, 6.684, 19.934], [9.834, 2.684, 21.527], [7.942, 5.616, 18.256], [1.123, 5.832, 14.249], [7.157, 8.52, 11.442], [0.671, 1.515, 14.545], [6.336, 6.683, 19.934], [9.835, 4.156, 20.136], [6.108, 4.625, 13.864], [2.169, 8.284, 16.651], [9.511, 3.357, 17.232], [8.066, 10.027, 16.156], [8.085, 5.27, 20.417], [8.081, 3.832, 21.947], [1.323, 5.498, 18.331], [1.085, 5.272, 20.423], [6.169, 1.425, 17.843], [2.412, 0.654, 15.807], [6.475, 0.7, 15.978], [8.302, 4.813, 16.472], [2.778, 1.043, 17.78], [2.3, 5.556, 15.922], [7.494, 8.494, 17.18], [2.831, 1.436, 19.937], [2.833, 9.408, 20.136], [10.058, 1.524, 17.892], [9.445, 1.874, 13.565], [6.566, 6.314, 12.989], [1.082, 0.022, 20.423], [6.336, 1.432, 19.937], [6.402, 6.957, 17.715], [2.831, 6.686, 19.939], [4.449, 9.427, 14.626], [4.584, 5.271, 20.418], [6.588, 5.828, 15.953], [4.586, 6.637, 21.893], [4.599, 0.195, 18.292], [9.834, 9.407, 20.131], [4.585, 3.83, 21.945], [6.632, 3.364, 17.262], [6.335, 9.404, 20.13], [2.524, 9.157, 14.921], [8.108, 0.605, 18.13], [9.847, 0.685, 16.078], [1.084, 1.39, 21.898], [6.957, 3.063, 12.791], [0.874, 4.31, 16.825], [2.834, 2.684, 21.523], [4.6, 7.682, 17.798], [8.083, 9.081, 21.948], [1.081, 9.082, 21.948], [1.406, 2.56, 17.679], [4.444, 4.362, 12.8], [2.876, 6.747, 17.631], [2.833, 7.935, 21.524], [4.585, 9.079, 21.947], [1.085, 3.832, 21.95], [9.394, 9.649, 12.032], [8.085, 1.389, 21.896], [0.572, 9.782, 14.068], [4.584, 1.388, 21.892], [2.834, 4.157, 20.134], [9.834, 1.435, 19.94], [6.335, 7.933, 21.52], [9.833, 7.933, 21.52], [0.966, 3.438, 14.916], [5.176, 8.156, 12.711], [4.315, 2.489, 17.369], [8.419, 6.629, 11.668], [4.586, 5.117, 17.904], [10.085, 5.618, 15.812], [1.681, 7.838, 11.377], [0.314, 2.112, 10.363], [4.571, 1.358, 14.693]]}, "structure_after_r2SCAN": {"cell_angstrom": [10.5, 10.5, 27.0], "elements": "Si Si Si Si O Si O O O O O O O O Si O Si O O O O Si Si O Si O Si Si O Si O Si O O Si O O Si Si O Si O O O Si O Si O O O O O O O O Si O O O Si O O O O O O Si O O O Si O O O O Hf Hf Hf O O Hf O Hf O Hf O O Hf O O Hf Hf O O Hf Hf O O Hf Hf O O O O Hf O O Hf O Hf O O Hf O O O O O O O Hf O O O O Hf Hf O O O O O Hf Hf O O O O O O O O Hf Hf O La O Ca O O La O Ca", "tags": "101101010100101010011001100100000010100100011100110111110010110101011110122222222111122111122121111111221112212121212212111211212211122212122222111111111", "positions_angstrom": [[5.732, 1.112, 10.777], [0.029, 0.477, 6.041], [3.146, 0.587, 12.14], [1.368, 1.033, 9.665], [0.359, 4.674, 5.402], [10.012, 3.442, 10.501], [9.82, 3.483, 7.424], [4.751, 1.033, 12.121], [0.684, 6.24, 7.611], [7.196, 0.673, 11.358], [0.181, 1.954, 5.389], [3.672, 9.9, 7.693], [10.344, 7.158, 10.083], [10.15, 7.222, 5.413], [4.751, 3.787, 9.364], [7.643, 7.976, 5.491], [10.36, 5.994, 8.991], [6.54, 6.491, 7.289], [8.519, 3.264, 5.121], [5.224, 10.419, 9.798], [2.473, 7.366, 13.898], [5.299, 6.483, 8.301], [2.772, 0.63, 7.092], [2.464, 1.499, 13.262], [8.106, 9.826, 11.14], [7.267, 3.893, 7.343], [9.726, 9.904, 8.562], [3.507, 4.977, 11.791], [4.418, 3.445, 7.792], [9.18, 8.419, 5.917], [9.658, 9.838, 5.242], [4.358, 3.107, 6.222], [4.987, 6.878, 5.21], [2.139, 1.494, 8.32], [8.669, 3.089, 13.21], [1.559, 10.446, 6.249], [3.851, 6.537, 11.456], [0.732, 6.16, 5.981], [6.57, 6.749, 5.7], [5.283, 7.986, 8.9], [3.713, 6.039, 5.873], [9.44, 8.628, 7.536], [3.912, 6.239, 7.477], [5.612, 2.542, 10.01], [4.295, 9.279, 9.069], [8.691, 9.105, 14.442], [8.556, 4.02, 8.298], [9.779, 0.637, 7.485], [3.045, 9.538, 12.536], [5.11, 3.745, 15.328], [2.232, 6.563, 5.48], [8.429, 4.15, 14.44], [5.55, 5.233, 9.326], [10.335, 7.378, 13.179], [8.591, 3.233, 9.696], [9.956, 8.968, 13.465], [7.074, 5.351, 5.05], [8.817, 5.601, 8.621], [9.502, 3.905, 11.993], [9.993, 3.36, 5.812], [0.367, 4.643, 9.819], [2.567, 0.887, 10.696], [3.708, 4.437, 5.525], [0.61, 10.094, 9.413], [3.584, 1.677, 6.133], [1.994, 5.073, 12.466], [7.146, 3.866, 5.718], [3.505, 4.074, 10.387], [3.077, 8.785, 9.933], [8.513, 9.948, 9.582], [5.333, 3.858, 16.926], [5.812, 2.971, 5.488], [1.327, 0.117, 18.29], [1.368, 6.606, 21.853], [8.372, 6.606, 21.846], [4.871, -0.013, 20.375], [6.62, 2.651, 21.476], [8.371, -0.011, 20.377], [6.621, 4.122, 20.083], [10.123, 6.65, 19.89], [10.12, 2.651, 21.482], [8.221, 5.584, 18.212], [1.35, 5.795, 14.255], [7.256, 8.503, 11.453], [0.872, 1.518, 14.52], [6.622, 6.65, 19.89], [10.122, 4.122, 20.092], [6.287, 4.594, 13.877], [2.433, 8.254, 16.593], [9.777, 3.328, 17.209], [8.33, 9.996, 16.161], [8.371, 5.237, 20.373], [8.367, 3.799, 21.903], [1.591, 5.467, 18.295], [1.371, 5.239, 20.378], [6.435, 1.388, 17.808], [2.685, 0.628, 15.742], [6.739, 0.653, 15.948], [8.559, 4.769, 16.442], [3.054, 0.992, 17.726], [2.555, 5.524, 15.893], [7.757, 8.45, 17.168], [3.118, 1.402, 19.893], [3.12, 9.375, 20.092], [10.338, 1.49, 17.86], [9.619, 1.842, 13.563], [6.733, 6.272, 12.984], [1.369, -0.011, 20.379], [6.623, 1.399, 19.893], [6.665, 6.913, 17.682], [3.117, 6.653, 19.895], [4.656, 9.384, 14.544], [4.871, 5.238, 20.374], [6.82, 5.773, 15.928], [4.872, 6.604, 21.849], [4.877, 0.151, 18.245], [10.12, 9.373, 20.087], [4.872, 3.796, 21.901], [6.888, 3.325, 17.215], [6.622, 9.371, 20.086], [2.729, 9.141, 14.859], [8.385, 0.562, 18.102], [10.114, 0.65, 16.055], [1.37, 1.356, 21.854], [7.08, 2.966, 12.864], [1.139, 4.273, 16.806], [3.121, 2.651, 21.479], [4.866, 7.643, 17.744], [8.369, 9.048, 21.903], [1.368, 9.049, 21.904], [1.682, 2.515, 17.608], [4.604, 4.394, 12.808], [3.138, 6.728, 17.597], [3.12, 7.901, 21.48], [4.871, 9.046, 21.903], [1.371, 3.799, 21.906], [9.498, 9.652, 12.017], [8.371, 1.356, 21.852], [0.772, 9.778, 14.006], [4.87, 1.354, 21.848], [3.121, 4.124, 20.09], [10.12, 1.402, 19.896], [6.621, 7.9, 21.476], [10.12, 7.9, 21.476], [1.178, 3.436, 14.874], [5.269, 8.057, 12.659], [4.585, 2.454, 17.394], [8.577, 6.638, 11.716], [4.846, 5.077, 17.893], [10.333, 5.596, 15.779], [1.792, 7.775, 11.366], [0.329, 2.067, 10.356], [4.86, 1.295, 14.608]]}, "run_times": ["melt and quench of 2 cells with the learned potential PET-MAD, 64 runs (153 atoms): 2,078 to 5,791 s each on 4 vCPUs (AMD EPYC, Intel Xeon).", "r²SCAN relaxation, 127 runs (153 atoms): 92 to 796 s each on 16 vCPUs (AMD EPYC, Intel Xeon).", "HSE06 single point, 4 runs (153 atoms): 467 to 1,190 s each on 16 vCPUs (AMD EPYC, Intel Xeon)."]}